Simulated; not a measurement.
{"formula": "Tl3VCl6", "space_group": "P2_1/c", "property": "refractive index and optical absorption", "method": {"name": "r²SCAN+U+rVV10 by independent particles, moved to HSE06's gap, without excitons, local fields, phonons or spin–orbit coupling", "program": "dft", "known_error": "We have no test on magnets, and in our tests on 54 other crystals with direct gaps over 1.2 eV, it missed the refractive index measured below the gap by 3% on average."}, "notes": ["The onsets share the error of HSE06's gap. In our tests on 44 magnetic insulators of 3d metals, HSE06 missed the measured gap, mostly an edge of absorption, by 0.7 eV on average, and was usually too wide.", "Coordinates of k are in the reciprocal axes of the conventional cell.", "The remaining notes are on the crystal's structure and ground state.", "In our tests on five chlorides and bromides, the gap in r²SCAN with a U was up to 1.5 eV too narrow.", "r²SCAN+U+rVV10 can choose the wrong magnetic order, or give one to a crystal that really has none."], "caution": "Some of these results are doubtful; see the notes after them.", "structure": {"cell": {"a": 6.808, "b": 8.02, "c": 11.843, "beta": 120.17}, "sites": [["Tl", "2a", 0, 0, 0], ["Tl", "4e", 0.2012, 0.084, 0.7486], ["V", "2d", 0.5, 0, 0.5], ["Cl", "4e", 0.1689, 0.1483, 0.4673], ["Cl", "4e", 0.2944, 0.7422, 0.4362], ["Cl", "4e", 0.4006, 0.0532, 0.2784]], "relaxed_in": "r²SCAN+U+rVV10 (U = 1 eV on V)", "starting_structure": "a calculated one from the Alexandria database"}, "values": {"refractive_index_at_long_wavelengths": 2.0, "electronic_permittivity": 4.01, "refractive_index_at_589_nm": 2.07, "birefringence_at_long_wavelengths": 0.009, "birefringence_at_589_nm": 0.01, "abbe_number": null, "onset_of_direct_absorption_at_1_per_μm_eV": 2.71, "onset_above_band_gap_eV": 0.14, "onset_of_direct_absorption_at_10_per_μm_eV": 4.53, "direct_absorption_at_589_nm_per_μm": 0, "efficiency_of_an_ideal_solar_cell_0.5_μm_thick_by_direct_absorption_percent": 7.2}, "ground_state": {"method": "r²SCAN+U+rVV10", "program": "dft", "energy_above_hull_meV_per_atom": 19, "magnetic_order": "ferromagnetic", "kind_of_order_is_decided_in_this_method": false}, "notes_on_the_results": {"notes": ["Every transition is moved up by 1.31 eV, which makes the least direct gap 2.57 eV, as in HSE06. That is also its band gap.", "The transition across r²SCAN+U+rVV10's least direct gap, at the zone-boundary point k = (0.5, 0, 0), is forbidden or nearly so: its Kane energy 2|p|²/m is under 0.01 eV. The first transition at that point whose mean Kane energy is 1 eV or more lies 1.90 eV higher.", "Some polarisation reaches 1 per μm at 2.64 eV, and at 2.82 eV all of them do, a spread of 0.18 eV. The first polarisation lies at 47° from a and the last along b, 90° apart.", "Up to 10 eV, the mean ε₂, smoothed by 0.1 eV, has peaks of 0.25 at 2.9 eV, 0.63 at 3.6 eV and 6.4 at 7.7 eV.", "The mean index rises by 0.0747 from 656 to 486 nm, for an Abbe number of 14.4, which doesn't count, since the crystal absorbs at or near those wavelengths.", "Sunlight (AM1.5G) offers 5.4 mA/cm² above the band gap of 2.57 eV, of which a film 500 nm thick on a mirror, with no reflection at its front, absorbs 3.5. With only the radiative loss of a perfect absorber with that gap, a film's efficiency would be 7.2%. That is as uncertain as the absorption near the edge.", "The shift exceeds the gap that it corrects, so the strength of the absorption near the edge is uncertain. Where that absorption is strong, the index is uncertain too, even at long wavelengths. In a magnet one shift for all transitions is crude, and those within an ion's own shell, which colour many such crystals, are missing. If p, d or f levels of Tl form a band edge, spin–orbit coupling mixes them, which can brighten a weak or forbidden transition, though not one that parity forbids, and can shrink the spread between polarisations.", "The remaining notes are on the crystal's structure and ground state.", "The magnetic order is undecided, since the lowest states are too close to rank with confidence.", "The gap depends on the order: in r²SCAN+U+rVV10 and on the same k-points, another state, with opposed spins and no net moment, has a gap that is 0.17 eV wider."]}, "run_times": {"this_property": ["HSE06 single point with band energies (20 atoms, 12 k-points, bands at 8 k-points, spin-polarised): 2.1 min on 16 vCPUs (Intel Xeon).", "r²SCAN+U+rVV10 single point with independent-particle optics (20 atoms, 72 k-points, 36-point k-mesh for the optics, 206 bands, k·p interpolation between the k-points, spin-polarised): 1.7 min on 16 vCPUs (Intel Xeon).", "r²SCAN+U+rVV10 single point with independent-particle optics (20 atoms, 72 k-points, 1 k-point for the optics, 41 empty bands, spin-polarised): 1.8 min on 16 vCPUs (Intel Xeon).", "Together these used 91 vCPU-minutes."]}}